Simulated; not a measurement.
{"formula": "VFe4", "space_group": "I4/m", "property": "magnetic moments under pressure", "method": {"name": "r²SCAN, from cells of slightly less and more volume with the shape and atoms relaxed, at 0 K", "program": "dft", "known_error": "In our tests of r²SCAN on three strongly magnetic metals, the net moment's fall with pressure was within 12% of the measured one in two of them, but three times too small in YFe₂, and in 29 crystals whose d ln m/d ln V was 1 or more, another meta-GGA found no magnetic order in half, and typically differed by a factor of two in the rest."}, "notes": ["The remaining notes are on the crystal's structure and ground state.", "r²SCAN puts the magnetic metals Cr, Fe and Co too low in energy beside many of their compounds, so one that has been made can seem unstable, most of all where that element is among its competing phases.", "r²SCAN can give a metal moments that are too large, or that the real one lacks, and can choose the wrong order."], "structure": {"cell": {"a": 6.412, "c": 2.909}, "sites": [["V", "2a", 0, 0, 0], ["Fe", "8h", 0.1976, 0.3996, 0]], "relaxed_in": "r²SCAN", "starting_structure": "a calculated one from the Alexandria database"}, "values": {"log_moment_slope_with_log_volume": 0.92, "hydrostatic_bulk_modulus_GPa": 166}, "ground_state": {"method": "r²SCAN", "program": "dft", "energy_above_hull_meV_per_atom": 9, "magnetic_order": "ferrimagnetic"}, "notes_on_the_results": {"notes": ["With 2% less and more volume (steps of 0.02 in ln V), and the shape and atoms relaxed, in the same magnetic order, the pressure changes by +3.50 and −3.14 GPa, which is a bulk modulus of 166 GPa. Each 1% of volume changes a by 0.33% and c by 0.33%.", "The integral of the spin density's size, which is 2.62 μB per atom, changes by −1.83% when squeezed and by +1.84% when stretched, so d ln m/d ln V is 0.92. The net moment changes by −0.046 and +0.050 μB per formula unit."]}, "run_times": {"this_property": ["r²SCAN relaxation in a fixed cell, 7 runs (5 atoms, 1,536 k-points, spin-polarised): from 10 s (1 step) to 24 s (3 steps) on 16 vCPUs (Intel Xeon), summing to 1.7 min."]}}